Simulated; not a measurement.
{"material": "amorphous Ga₃₄In₃₄Sn₃₂ oxide", "family": "amorphous oxide semiconductors", "design": {"base": "Sn", "second": "Ga", "second_percent": 34, "third": "In", "third_percent": 34, "fourth": null, "fourth_percent": 0}, "nominal_atomic_percent": {"Ga": 12.78, "In": 12.78, "O": 62.41, "Sn": 12.03}, "method": "One cell of this glass, which learned potentials quenched from the melt and DFT then relaxed. One cell's values scatter about the glass's. Springs kept the hot anions from pairing. So fast a quench leaves more disorder than a real glass has, and the composition may really crystallise or unmix. VASP then calculated the cells in r²SCAN+rVV10 at one k-point, without spin. A cell counts as relaxed if no force is over 0.15 eV/Å. A learned potential proposes how the ions follow a strain or a field, and directions in which it slides are pinned. That can leave one cell's modulus a fifth too high. The moduli are Voigt's averages, an upper bound. Neighbours are counted within 1.32 times the cation's usual distance to its three nearest anions, and their means are over the cations. The mean bond length averages each kind of bond's median. The formation energy is from the elements' crystals and molecules, whose runs had their own cutoff and k-meshes, with no correction. The electrons' responses are plain r²SCAN's. The spectrum is of independent electrons on a finer mesh, with the empty bands raised by HSE06's shift. Tauc's line is fitted where α is 30,000 to 200,000 per cm, and no gap is given where it ends well below the cells' lowest transitions. The index is at 633 nm, from ε∞ in a finite field, with that spectrum's dispersion.", "check_against_measurements": {"summary": "Against measurements on dense films and bulk glasses of oxides and oxynitrides, this method's mean error, and its root-mean-square error in a change, were: density 1% low and 5% (45 cases); Young's modulus 18% low and 21% (29 cases); index 1% high and 3% (34 cases); dielectric constant κ 3% low and 37% (76 cases); Tauc gap 13% low and 23% (31 cases, and 1 with no value). Over amorphous materials of all sorts, they were 1% high and 2% for 50 bond lengths, and 1% high and 13% for 53 coordination numbers. No formation energy or thermal conductivity was compared.", "properties": {"density": {"bar": "met", "least_change_taken_as_resolved": "12%"}, "Young's modulus": {"bar": "missed, with an error in a change of 21% (23% among films), against a bar of 11% and 64% for predicting no change", "least_change_taken_as_resolved": "26%"}, "refractive index": {"bar": "missed, with an error in a change of 4.1% among films, against a bar of 3.5% and 19% for predicting no change", "least_change_taken_as_resolved": "7%"}, "dielectric constant κ": {"bar": "missed, with an error in a change of 37% (45% among films), against a bar of 15% and 90% for predicting no change", "least_change_taken_as_resolved": "57%"}, "mean bond length": {"bar": "missed, with an error in a change of 2.7% among films, against a bar of 2% and 22% for predicting no change", "least_change_taken_as_resolved": "4%"}, "mean coordination number": {"bar": "missed, with an error in a change of 13% (15% among films), against a bar of 10% and 69% for predicting no change", "least_change_taken_as_resolved": "17%"}}}, "atoms_in_the_cell": {"Ga": 13, "In": 13, "O": 63, "Sn": 12}, "density_g_per_cm3": 6.167, "youngs_modulus_gpa": 111.612, "mean_coordination": 5.342, "mean_bond_length_angstrom": 2.051, "formation_energy_ev_per_atom": -1.829, "bulk_modulus_gpa": 103.95, "shear_modulus_gpa": 42.244, "failures": [], "structure_from_the_learned_potential": {"cubic_cell_side_angstrom": 10.945, "positions_angstrom": {"Ga": [[10.013, 10.02, 8.374], [8.267, 3.639, 8.728], [10.921, 1.508, 10.499], [2.098, 10.521, 8.947], [7.178, 0.079, 6.914], [0.756, 7.441, 9.063], [9.062, 6.192, 0.04], [2.401, 9.855, 1.977], [6.534, 3.071, 6.059], [9.579, 3.455, 2.223], [7.881, 0.358, 10.209], [3.822, 1.324, 3.513], [1.461, 2.956, 7.894]], "In": [[8.996, 6.771, 7.527], [4.214, 0.754, 7.006], [0.768, 4.747, 10.736], [9.388, 9.387, 1.764], [5.567, 9.173, 8.667], [3.646, 1.353, 10.354], [4.37, 9.077, 4.752], [3.226, 6.08, 7.592], [6.8, 2.856, 0.264], [5.839, 7.133, 1.651], [2.433, 3.36, 5.064], [2.116, 6.6, 2.934], [7.504, 1.207, 3.284]], "O": [[5.193, 5.298, 7.772], [6.179, 1.693, 7.189], [1.57, 0.618, 10.377], [5.678, 9.927, 6.612], [9.015, 10.533, 6.947], [0.375, 3.099, 9.429], [0.513, 2.79, 6.248], [9.805, 10.931, 10.0], [5.659, 4.65, 5.47], [8.92, 5.322, 9.051], [8.079, 2.482, 1.795], [2.559, 4.198, 7.096], [4.004, 10.617, 8.981], [0.591, 10.182, 2.002], [10.006, 8.207, 8.609], [6.583, 4.012, 9.51], [2.186, 6.122, 9.577], [10.096, 2.5, 3.85], [10.811, 2.115, 1.309], [3.167, 10.43, 3.602], [0.768, 10.358, 7.692], [10.36, 5.491, 6.41], [7.195, 6.577, 10.941], [10.531, 8.506, 5.835], [2.098, 8.1, 4.607], [5.826, 4.195, 1.449], [7.616, 0.201, 5.066], [9.194, 4.716, 3.777], [3.594, 10.884, 1.013], [10.893, 6.866, 3.593], [6.959, 2.944, 4.278], [6.926, 7.288, 8.086], [4.486, 7.292, 5.813], [5.18, 8.726, 0.048], [5.522, 0.837, 2.757], [8.0, 6.694, 5.657], [1.513, 7.295, 7.246], [1.902, 5.307, 4.62], [8.44, 2.164, 9.847], [10.807, 6.616, 10.464], [9.325, 0.113, 3.035], [7.225, 10.393, 8.778], [4.376, 7.501, 8.835], [8.288, 3.476, 6.805], [2.64, 8.067, 1.5], [4.537, 6.053, 0.106], [1.986, 1.935, 3.426], [9.083, 7.368, 1.559], [4.052, 3.334, 3.146], [3.323, 3.299, 10.748], [8.559, 8.681, 3.715], [0.217, 10.909, 4.842], [3.159, 10.005, 6.33], [7.638, 10.321, 0.877], [2.652, 1.581, 8.184], [9.746, 4.614, 0.812], [1.874, 8.805, 9.735], [3.993, 1.921, 5.303], [5.861, 1.014, 10.823], [5.479, 8.887, 2.798], [6.933, 6.135, 3.155], [1.895, 5.076, 1.5], [4.29, 5.927, 2.754]], "Sn": [[0.699, 6.715, 5.459], [9.305, 10.026, 4.974], [5.807, 4.441, 3.465], [0.28, 1.002, 3.021], [8.855, 6.699, 3.547], [5.974, 5.949, 9.496], [9.868, 3.741, 5.461], [3.316, 7.649, 10.568], [5.54, 10.347, 1.311], [1.341, 9.609, 5.845], [3.779, 4.41, 1.34], [6.137, 6.434, 6.321]]}}, "structure_relaxed_by_dft": {"cubic_cell_side_angstrom": 10.917, "positions_angstrom": {"Ga": [[9.917, 10.023, 8.408], [8.323, 3.643, 8.706], [10.866, 1.526, 10.513], [2.081, 10.55, 8.925], [7.169, 0.077, 6.894], [0.727, 7.476, 9.057], [9.025, 6.202, 0.007], [2.415, 9.829, 1.988], [6.461, 3.052, 6.05], [9.567, 3.454, 2.212], [7.834, 0.355, 10.224], [3.843, 1.335, 3.499], [1.421, 2.944, 7.88]], "In": [[8.978, 6.781, 7.466], [4.195, 0.748, 6.987], [0.737, 4.78, 10.694], [9.406, 9.355, 1.73], [5.569, 9.148, 8.66], [3.673, 1.342, 10.338], [4.353, 9.055, 4.764], [3.191, 6.093, 7.546], [6.809, 2.871, 0.238], [5.831, 7.103, 1.637], [2.424, 3.345, 5.084], [2.124, 6.564, 2.909], [7.527, 1.209, 3.276]], "O": [[5.145, 5.257, 7.738], [6.16, 1.673, 7.2], [1.575, 0.669, 10.377], [5.664, 9.878, 6.603], [9.027, 10.604, 6.926], [0.341, 3.112, 9.414], [0.478, 2.77, 6.237], [9.777, 10.864, 10.084], [5.583, 4.624, 5.433], [8.977, 5.341, 9.016], [8.066, 2.476, 1.773], [2.526, 4.198, 7.088], [4.012, 10.607, 8.964], [0.609, 10.17, 1.985], [9.927, 8.202, 8.613], [6.623, 4.015, 9.453], [2.152, 6.127, 9.523], [9.994, 2.432, 3.877], [10.816, 2.141, 1.358], [3.198, 10.415, 3.602], [0.719, 10.315, 7.713], [10.327, 5.46, 6.375], [7.157, 6.574, 10.878], [10.428, 8.434, 5.849], [2.073, 8.083, 4.592], [5.839, 4.211, 1.415], [7.563, 0.152, 5.033], [9.227, 4.708, 3.732], [3.615, 10.866, 1.024], [10.867, 6.86, 3.539], [6.981, 2.948, 4.28], [6.905, 7.247, 8.042], [4.439, 7.255, 5.798], [5.166, 8.711, 0.041], [5.544, 0.837, 2.757], [7.958, 6.635, 5.613], [1.481, 7.341, 7.201], [1.895, 5.279, 4.594], [8.484, 2.148, 9.819], [10.791, 6.685, 10.51], [9.32, 0.088, 3.024], [7.271, 10.316, 8.762], [4.351, 7.493, 8.79], [8.246, 3.471, 6.787], [2.642, 8.042, 1.493], [4.505, 6.031, 0.076], [1.979, 1.931, 3.484], [8.992, 7.354, 1.543], [4.06, 3.296, 3.086], [3.412, 3.299, 10.654], [8.547, 8.65, 3.705], [0.243, 10.813, 4.843], [3.131, 9.973, 6.336], [7.612, 10.265, 0.914], [2.603, 1.55, 8.125], [9.699, 4.603, 0.771], [1.876, 8.82, 9.716], [4.046, 1.952, 5.299], [5.899, 1.006, 10.779], [5.451, 8.837, 2.806], [6.917, 6.097, 3.136], [1.893, 5.037, 1.471], [4.276, 5.903, 2.733]], "Sn": [[0.676, 6.68, 5.409], [9.281, 9.99, 4.964], [5.805, 4.408, 3.435], [0.286, 0.989, 3.058], [8.824, 6.68, 3.512], [5.939, 5.921, 9.449], [9.803, 3.71, 5.443], [3.304, 7.645, 10.528], [5.55, 10.301, 1.338], [1.308, 9.507, 5.92], [3.783, 4.394, 1.307], [6.099, 6.394, 6.29]]}}, "run_times": ["melt and quench on the learned potential PET-MAD-S 1.6 (with VASP's single points, to correct its pressure), 6 runs (96 to 101 atoms): 2,347 to 3,835 s each on 16 vCPUs (AMD EPYC, Intel Xeon).", "r²SCAN+rVV10 relaxation in VASP, 6 runs (96 to 101 atoms): 1,175 to 5,052 s each on 16 vCPUs (AMD EPYC, Intel Xeon).", "r²SCAN response to a field in VASP, 4 runs (101 atoms): 1,494 to 3,335 s each on 16 vCPUs (AMD EPYC, Intel Xeon).", "r²SCAN+rVV10 force constants in VASP, 4 runs (101 atoms): 1,188 to 1,749 s each on 16 vCPUs (AMD EPYC, Intel Xeon).", "r²SCAN+rVV10 elastic constants in VASP, 6 runs (96 to 101 atoms): 2,226 to 3,526 s each on 16 vCPUs (AMD EPYC, Intel Xeon).", "HSE06 levels in VASP, 4 runs (101 atoms): 243 to 439 s each on 16 vCPUs (AMD EPYC).", "r²SCAN optical spectrum in VASP, 4 runs (101 atoms): 1,082 to 2,916 s each on 16 vCPUs (AMD EPYC)."]}